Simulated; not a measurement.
{"formula": "Cu2MnO4", "space_group": "Fdd2", "property": "altermagnetism and spin splitting", "method": {"name": "r²SCAN+U (U = 3 eV on Cu and 1.7 eV on Mn)", "program": "dft", "known_error": "Its classing of a given order agreed with a second analysis for all 137 antiferromagnets in our tests, and r²SCAN overstated the largest splitting by 40% in the one metal that we set against photoemission (Yang et al., arXiv:2405.12575)."}, "notes": ["These values belong to the calculated collinear order, which may well not be the real one, and another order would have others.", "The remaining notes are on the crystal's structure and ground state.", "In our tests on ten oxides and oxychlorides of divalent Cu, the gap in r²SCAN with a U missed measured ones by 0.4 eV on average, and was from 1.0 too narrow to 0.4 too wide.", "r²SCAN+U can choose the wrong magnetic order, or give one to a crystal that really has none.", "Where Cu is beyond divalent, the gap and the moments can be false: r²SCAN with a U gave both to LaCuO₃, whose films are paramagnetic metals (Wang et al., arXiv:2504.07369, 2025).", "With a U, an order of the d orbitals can distort a crystal far more than it really does."], "structure": {"cell": {"a": 6.186, "b": 9.068, "c": 11.071}, "sites": [["Cu", "8a", 0, 0, 0], ["Cu", "8a", 0, 0, 0.2487], ["Mn", "8a", 0, 0, 0.6227], ["O", "16b", 0.0428, 0.2113, 0.996], ["O", "16b", 0.0475, 0.3003, 0.7517]], "relaxed_in": "r²SCAN+U (U = 3 eV on Cu and 1.7 eV on Mn)", "starting_structure": "a calculated one from the Open Quantum Materials Database"}, "values": {"is_altermagnet": true, "largest_spin_moment_within_a_sphere_μB": 3.26, "wave_type": "d", "mean_splitting_in_the_top_1_eV_of_filled_states_eV": 0.099, "mean_splitting_in_the_bottom_1_eV_of_empty_states_eV": 0.081, "largest_splitting_in_those_filled_states_eV": 0.431, "is_clearly_below_other_sorts_of_order": null, "best_other_order_less_best_altermagnet_meV_per_magnetic_atom": 3.9}, "ground_state": {"method": "r²SCAN+U", "program": "dft", "energy_above_hull_meV_per_atom": 210, "magnetic_order": "antiferromagnetic", "kind_of_order_is_decided_in_this_method": false}, "notes_on_the_results": {"notes": ["In the calculated order, spins are parallel out to 3.08 Å, and opposed in all of the Cu1–Mn pairs at 3.38 Å and in all of the Cu1–Cu1 pairs at 3.90 Å. An element's sites are numbered as they come in the structure. The real crystal's pattern can be another.", "It is an altermagnet, of d-wave type. No translation or inversion takes one spin's atoms to the other's, but a glide reflection does. So the two spins' bands are split, with a sign that changes across two surfaces through Γ. Of the orders that were searched, the best that isn't an altermagnet lies 3.9 meV per magnetic atom higher. That compares the best order of each sort on the structure and k-points of the search's rougher runs, and so leaves out what each gains by relaxing. An order that alternates from cell to cell is no altermagnet. For each of the 4 distinct ways to double the cell, the one that is most like this order was also run, with no atom moved from this order's own relaxed structure. The lowest of those, which alternates across the (010) planes, lies 6.1 meV per magnetic atom higher. The energy that is given for the best other order counts the lowest of the doubled cells too.", "The splittings leave out spin–orbit coupling, and are between each band and the same band of the other spin at its k-point. A mean splitting is over a mesh of 1,009 k-points that is skewed to keep off the planes where symmetry allows no splitting. The largest splitting found in the top 1 eV of the filled states is 0.43 eV, between −0.70 and −0.27 eV from the valence top, at a point near k = (0.24, 0.66, 0.86). Bands are paired in order of energy, which understates a splitting where they cross. Here k is in the reciprocal axes of the conventional cell.", "Its class and wave type belong to the distorted crystal, and can be others in space group Fddd, with which the relaxation began.", "The remaining notes are on the crystal's structure and ground state.", "The crystal's relaxation began in space group Fddd with 14 atoms in the primitive cell, and didn't keep that symmetry.", "Against the structure on which the magnetic orders were first compared, the lowest one's relaxation shifts atoms by up to 0.07 Å."]}, "run_times": {"this_property": ["r²SCAN+U single point with band energies (14 atoms, 256 k-points, bands at 504 k-points, spin-polarised): 83 s on 16 vCPUs (AMD EPYC).", "r²SCAN+U single point, 5 runs (spin-polarised): from 22 s (14 atoms, 192 k-points) to 49 s (28 atoms, 96 k-points) on 16 vCPUs (AMD EPYC), summing to 2.8 min.", "Together these used 66 vCPU-minutes."]}}